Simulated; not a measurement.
{"material": "amorphous Ge₃₆P₁₁Se₅₃", "nominal_atomic_percent": {"Ge": 36.0, "P": 11.0, "Se": 53.0}, "how_its_cells_were_made": "A learned potential (a NEP) cooled 6 melts of about 100 atoms (starting temperature 1200 K) at 0.7 K/ps, under 0.3 GPa, and another, PET-MAD, annealed them. VASP, in r²SCAN+rVV10 without spin, then relaxed each glass's atoms and volume at 0 K. The melts were cooled under a load, which was chosen to bring six trial glasses near their measured densities. So fast a quench leaves more disorder than a real glass has, and the composition may really crystallise or unmix.", "cell": "Number 6 of 6. One cell's values scatter about the glass's.", "atoms_in_the_cell": {"Ge": 37, "P": 12, "Se": 54}, "structure": {"method": "A learned potential's quench, last relaxed in r²SCAN+rVV10 by our DFT code.", "cubic_cell_side_angstrom": 14.112, "positions_angstrom": {"Ge": [[8.83, 6.7, 3.36], [14.04, 3.14, 5.77], [2.43, 3.89, 13.68], [10.81, 7.69, 7.93], [5.36, 8.57, 9.02], [13.62, 11.91, 5.7], [7.24, 3.19, 7.74], [7.19, 6.29, 11.22], [1.66, 0.07, 7.78], [3.07, 3.3, 7.08], [5.99, 13.85, 2.36], [11.09, 13.32, 2.36], [1.07, 9.54, 4.72], [6.01, 11.36, 4.24], [14.0, 6.07, 3.72], [13.64, 10.84, 1.95], [1.77, 7.94, 1.73], [1.37, 14.07, 11.31], [5.52, 12.88, 13.19], [9.63, 2.88, 11.19], [13.91, 1.71, 12.29], [5.44, 4.07, 5.22], [8.32, 0.23, 8.67], [11.3, 7.77, 11.9], [5.56, 2.59, 14.11], [10.37, 13.31, 5.41], [7.81, 7.83, 0.18], [11.06, 5.16, 5.54], [3.95, 11.13, 11.14], [2.32, 10.33, 8.1], [1.43, 5.27, 10.4], [11.6, 4.53, 11.13], [2.5, 11.38, 3.68], [3.53, 6.85, 0.1], [8.76, 1.01, 0.4], [11.03, 13.22, 10.34], [12.81, 11.79, 12.74]], "P": [[11.41, 1.62, 12.67], [1.73, 10.3, 1.63], [8.87, 8.87, 9.07], [9.36, 6.06, 6.82], [11.14, 13.53, 12.82], [7.14, 8.52, 5.98], [8.87, 7.93, 11.06], [7.27, 7.71, 8.03], [9.8, 13.01, 0.34], [9.2, 7.81, 5.42], [6.65, 6.02, 2.57], [11.79, 6.54, 9.87]], "Se": [[9.67, 8.11, 1.6], [4.31, 9.77, 4.17], [0.95, 12.39, 13.01], [4.98, 4.66, 7.59], [10.4, 4.89, 3.28], [0.06, 3.73, 3.46], [4.03, 13.53, 11.18], [1.17, 4.71, 7.06], [13.46, 13.19, 2.13], [6.87, 11.68, 1.98], [6.17, 1.15, 8.73], [7.9, 9.42, 12.52], [13.98, 7.1, 9.68], [9.94, 1.97, 8.93], [8.31, 14.01, 6.3], [4.96, 7.09, 10.86], [2.89, 1.78, 8.87], [7.54, 10.78, 6.02], [11.09, 0.99, 3.96], [1.93, 10.14, 10.42], [3.18, 12.37, 7.16], [0.16, 13.27, 9.31], [0.7, 0.85, 5.7], [7.49, 3.11, 5.13], [12.83, 6.75, 5.65], [8.7, 12.54, 10.08], [0.73, 2.38, 0.26], [1.35, 5.85, 12.87], [12.05, 10.94, 10.68], [3.54, 8.37, 7.5], [3.46, 4.75, 1.51], [1.97, 7.27, 4.2], [4.01, 3.01, 12.17], [11.56, 5.69, 13.18], [13.58, 7.04, 1.63], [13.74, 3.44, 10.5], [7.4, 1.4, 12.64], [11.82, 3.16, 6.59], [4.28, 0.27, 0.78], [5.17, 13.57, 4.56], [4.36, 10.62, 13.38], [11.65, 12.29, 7.1], [0.21, 9.76, 7.08], [5.72, 10.81, 9.6], [7.66, 1.45, 2.46], [10.73, 2.45, 0.52], [7.51, 5.61, 13.46], [12.22, 10.1, 0.2], [12.85, 9.88, 4.06], [10.05, 11.67, 3.71], [5.99, 8.07, 1.72], [3.6, 2.6, 4.88], [5.29, 6.26, 4.37], [7.93, 4.43, 10.02]]}}, "density": {"method": "The volume that VASP's r²SCAN+rVV10 gave after the learned potential's quench.", "known_error": "It was about 4% under the measured density in 32 chalcogenide glasses and films.", "g_per_cm3": 4.33}, "thermal_conductivity": {"method": "Calculated by the harmonic theory of Allen and Feldman, in r²SCAN+rVV10 without spin, by our plane-wave PAW DFT code. That relaxed the cell's atoms again at its volume, to 0.003 eV/Å, and found its force constants by perturbation theory, at 300 eV and Γ. They were interpolated to 4×4×4 wavevectors. The long-ranged forces of the Born charges are left out in this cell, where the filled and empty levels at that k-point, which may be a defect's, lie within 0.5 eV, and the levels there are smeared by 0.05 eV. A mode's diffusivity sums its couplings to the others by the heat flux, and we gave that sum's delta function a Gaussian's standard deviation of 0.44 meV, which is four spacings of the lower half of the modes. The modes have Bose–Einstein statistics, and the structure is frozen at every temperature. Anharmonicity, the long free paths of sound waves, any electrons' heat and a film's interfaces are left out.", "known_error": "It usually reads low, and it failed its check on changes. For about 35 chalcogenide glasses and films at room temperature, it gave a median of about 0.75 of the measured value, and 0.6 to 1.15 for eight in ten. Most bulk selenides read about 0.7, as did Ge₂Sb₂Te₅, the best-measured film, while one laboratory's films and two Te-rich glasses mostly read high. It followed the changes among bulk Ge–Ga–Se glasses, but among like tellurides it did worse than assuming none. Other temperatures are unchecked, and many such glasses soften or crystallise below 600 K.", "at_300_k_w_per_m_k": 0.182, "along_x_y_and_z_at_300_k_w_per_m_k": [0.2, 0.152, 0.193], "by_temperature_w_per_m_k": {"100 K": 0.162, "150 K": 0.173, "200 K": 0.178, "250 K": 0.18, "300 K": 0.182, "400 K": 0.183, "500 K": 0.184, "600 K": 0.184}}, "run_times": ["r²SCAN+rVV10 relaxation, perturbation theory and Allen–Feldman sums in our DFT code (103 atoms): 1,530 s on 16 vCPUs (AMD EPYC)."]}